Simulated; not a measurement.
{"material": "amorphous Al₂O₃ on GaP", "family": "amorphous insulators on silicon, germanium and other cubic channels", "design": {"channel": "GaP", "host": "Al", "guest": null, "share": 0.5, "nitrogen": 0}, "what": "one periodic stack of amorphous Al₂O₃ and GaP(001), with two interfaces", "formula": "Al58Ga48O99P40", "method": "A stack is periodic, with two abrupt interfaces on GaP(001), and has no native oxide, interlayer, hydrogen or fixed charge. Both of the channel's faces end in Ga. The insulator has just enough extra anions to take the electrons of the faces' cut bonds. The insulator was melted and quenched between the faces by the learned potential PET-MAD, with every mass set to 25 u, under restraints that keep the channel whole, its back bonds free of anions, the anions apart and the film unpolarised. Then r²SCAN relaxed it for up to about eight steps at one k-point, with the channel's inner planes held, and lined up the two sides by the potentials at their atoms. The insulator's edges are medians over 6 cells of the glass alone, which PET-MAD quenched and r²SCAN relaxed. They are from PBE0 with 1/ε∞ of exact exchange, in one snapshot of PET-MAD's zero-point and 300 K vibrations. The channel's edges are HSE06's at r²SCAN's lattice, with the valence edge raised as spin–orbit coupling raises r²SCAN's. The code is our DFT code, but for the channel's lattice and spin–orbit shift and the glass's ε∞, which are VASP's.", "check_against_measurements": {"summary": "This method failed its check, against internal photoemission from one group on 12 channels and photoemission from seven groups on silicon. Between channels, a change in the insulator's conduction edge over the channel's valence edge was 0.68 eV off (root mean square), where 0.5 was allowed and predicting no change gives 0.70. A change of insulator was 0.69 eV off for electrons, against 0.64, and 0.87 for holes, against 0.92. Without silica, both were about twice as far off as predicting no change. Against internal photoemission, the conduction edges of insulators other than silica lay 0.5 eV too low on silicon, on average, and 0.5 eV too high on germanium. Barriers for holes were 0.7 eV too high on average, and Al₂O₃'s and HfO₂'s on silicon 0.9 to 2.3 eV too high. Nine of the alloy channels weren't compared, SiGe among them. The channel's gap, which the barrier for electrons subtracts, is unchecked, as are the density, the permittivity and the bonds.", "properties": {}}, "caveats": ["The potential feels no long-range field, and it sets where the ions near the interface end up, and so the interface's dipole. Melting eight pairs again in r²SCAN moved their mean barriers by up to 0.7 eV, and the standard errors leave that out.", "A stack has a gap if r²SCAN gives it over 0.3 eV at its one k-point. The others are averaged in, and the mean is unsound if they are the majority.", "By our own rule, a cell is partly crystallised if its cations' strongest Bragg peak is over half a perfect crystal's. Glassy ones have 0.15 to 0.4 of it, and some lie between.", "The hybrid's gaps of these glasses can miss those of real films by about 2 eV either way. Silica's is 9.9 eV against a measured 8.9 (Afanas'ev and Stesmans, 2000)."], "against_photoemission": "In this design's mean, the insulator's conduction edge over the channel's valence edge is within 0.1 eV of one group's measured value, and the barrier for holes is 1.12 eV above what follows from that group's gap of the insulator.", "this_stack": {"electron_barrier_ev": 1.994, "hole_barrier_ev": 3.019, "r2scan_gap_at_one_k_point_ev": 1.985}, "mean_of_all_stacks": {"electron_barrier_ev": 1.898, "hole_barrier_ev": 3.115, "percent_with_a_gap": 100.0}, "partly_crystallised": false, "strongest_bragg_peak_of_the_cations": 0.25, "mean_atom_of_the_channel_faces": {"bonds_to_insulator_anions": 2.125, "bonds_to_insulator_cations": 0.125, "bonds_along_the_face": 0.0, "share_with_under_four_bonds": 0.0}, "largest_force_left_ev_angstrom": 0.091, "quench_ps": 13.8, "structure_from_learned_potential": {"lattice_angstrom": [[10.9, 0.0, 0.0], [0.0, 10.9, 0.0], [0.0, 0.0, 30.86]], "sites_fractional": [["Ga", 0.0306, 0.0334, 0.4425], ["Ga", 0.2407, 0.265, 0.4341], ["Ga", 0.0268, 0.5537, 0.4375], ["Ga", 0.2555, 0.7672, 0.4369], ["Ga", 0.5003, 0.0048, 0.4389], ["Ga", 0.7473, 0.2287, 0.4515], ["Ga", 0.5247, 0.5254, 0.4447], ["Ga", 0.7055, 0.7491, 0.4694], ["P", 0.1225, 0.3962, 0.3952], ["P", 0.3731, 0.1306, 0.3974], ["P", 0.1306, 0.8924, 0.3954], ["P", 0.3797, 0.6274, 0.3976], ["P", 0.6244, 0.3678, 0.4024], ["P", 0.8779, 0.1302, 0.4002], ["P", 0.6332, 0.8672, 0.4059], ["P", 0.868, 0.641, 0.3979], ["Ga", 0.9982, 0.256, 0.3537], ["Ga", 0.2542, 0.0063, 0.3511], ["Ga", 0.9998, 0.7527, 0.3541], ["Ga", 0.2575, 0.5064, 0.3514], ["Ga", 0.5047, 0.2561, 0.3542], ["Ga", 0.7562, 0.9997, 0.3561], ["Ga", 0.5049, 0.7513, 0.3545], ["Ga", 0.7535, 0.5, 0.3567], ["P", 0.125, 0.125, 0.3091], ["P", 0.375, 0.375, 0.3091], ["P", 0.125, 0.625, 0.3091], ["P", 0.375, 0.875, 0.3091], ["P", 0.625, 0.125, 0.3091], ["P", 0.875, 0.375, 0.3091], ["P", 0.625, 0.625, 0.3091], ["P", 0.875, 0.875, 0.3091], ["Ga", 0.0, 0.0, 0.2649], ["Ga", 0.25, 0.25, 0.2649], ["Ga", 0.0, 0.5, 0.2649], ["Ga", 0.25, 0.75, 0.2649], ["Ga", 0.5, 0.0, 0.2649], ["Ga", 0.75, 0.25, 0.2649], ["Ga", 0.5, 0.5, 0.2649], ["Ga", 0.75, 0.75, 0.2649], ["P", 0.125, 0.375, 0.2208], ["P", 0.375, 0.125, 0.2208], ["P", 0.125, 0.875, 0.2208], ["P", 0.375, 0.625, 0.2208], ["P", 0.625, 0.375, 0.2208], ["P", 0.875, 0.125, 0.2208], ["P", 0.625, 0.875, 0.2208], ["P", 0.875, 0.625, 0.2208], ["Ga", 0.0, 0.25, 0.1766], ["Ga", 0.25, 0.0, 0.1766], ["Ga", 0.0, 0.75, 0.1766], ["Ga", 0.25, 0.5, 0.1766], ["Ga", 0.5, 0.25, 0.1766], ["Ga", 0.75, 0.0, 0.1766], ["Ga", 0.5, 0.75, 0.1766], ["Ga", 0.75, 0.5, 0.1766], ["P", 0.125, 0.125, 0.1325], ["P", 0.375, 0.375, 0.1325], ["P", 0.125, 0.625, 0.1325], ["P", 0.375, 0.875, 0.1325], ["P", 0.625, 0.125, 0.1325], ["P", 0.875, 0.375, 0.1325], ["P", 0.625, 0.625, 0.1325], ["P", 0.875, 0.875, 0.1325], ["Ga", 0.005, 0.9967, 0.0888], ["Ga", 0.2516, 0.2474, 0.0903], ["Ga", 0.9923, 0.5036, 0.0904], ["Ga", 0.2533, 0.7476, 0.091], ["Ga", 0.5092, 0.9955, 0.0857], ["Ga", 0.7498, 0.2453, 0.0854], ["Ga", 0.5054, 0.4953, 0.0874], ["Ga", 0.7493, 0.7489, 0.0856], ["P", 0.1241, 0.3798, 0.0526], ["P", 0.3739, 0.1209, 0.0445], ["P", 0.1311, 0.8689, 0.0466], ["P", 0.3792, 0.6265, 0.0481], ["P", 0.6207, 0.3664, 0.0368], ["P", 0.8885, 0.1197, 0.0414], ["P", 0.6353, 0.872, 0.0351], ["P", 0.8661, 0.6125, 0.0415], ["Ga", 0.0204, 0.2568, 0.0049], ["Ga", 0.2793, 0.9697, 0.0036], ["Ga", 0.012, 0.7313, 0.0064], ["Ga", 0.233, 0.5173, 0.0104], ["Ga", 0.4531, 0.2697, 0.9978], ["Ga", 0.7981, 0.9782, 0.9935], ["Ga", 0.4958, 0.7341, 0.997], ["Ga", 0.7748, 0.4581, 0.9932], ["O", 0.3761, 0.4145, 0.9094], ["Al", 0.5418, 0.5224, 0.817], ["O", 0.6623, 0.6128, 0.7935], ["Al", 0.8687, 0.6428, 0.868], ["Al", 0.2397, 0.1898, 0.8389], ["O", 0.7604, 0.8632, 0.803], ["O", 0.2183, 0.559, 0.545], ["Al", 0.9582, 0.2787, 0.8276], ["Al", 0.2084, 0.7102, 0.5733], ["O", 0.8484, 0.9665, 0.6629], ["O", 0.504, 0.7557, 0.7497], ["Al", 0.6147, 0.097, 0.5268], ["Al", 0.1455, 0.0972, 0.9191], ["O", 0.067, 0.3712, 0.7312], ["Al", 0.3232, 0.6422, 0.6621], ["O", 0.095, 0.918, 0.6848], ["O", 0.8371, 0.1545, 0.5034], ["O", 0.4044, 0.2181, 0.8375], ["O", 0.4288, 0.5761, 0.496], ["O", 0.8689, 0.5421, 0.74], ["O", 0.2083, 0.7225, 0.6309], ["O", 0.4604, 0.2326, 0.6294], ["Al", 0.073, 0.2501, 0.6011], ["Al", 0.1884, 0.8071, 0.8487], ["Al", 0.7152, 0.8906, 0.863], ["O", 0.2732, 0.7798, 0.7974], ["O", 0.935, 0.1641, 0.7136], ["Al", 0.6152, 0.7731, 0.7941], ["Al", 0.6888, 0.9661, 0.6528], ["Al", 0.5906, 0.1889, 0.6023], ["O", 0.5921, 0.1198, 0.471], ["Al", 0.4768, 0.9085, 0.8529], ["O", 0.3077, 0.6588, 0.9222], ["O", 0.9162, 0.2772, 0.8856], ["O", 0.7705, 0.7172, 0.586], ["Al", 0.8068, 0.5216, 0.7935], ["O", 0.9066, 0.233, 0.5858], ["O", 0.5749, 0.9891, 0.8895], ["O", 0.9639, 0.9313, 0.486], ["Al", 0.8172, 0.025, 0.7952], ["O", 0.0494, 0.347, 0.6473], ["O", 0.709, 0.1132, 0.6297], ["O", 0.9663, 0.5905, 0.9084], ["O", 0.7543, 0.0901, 0.943], ["O", 0.5377, 0.6201, 0.9577], ["Al", 0.6108, 0.125, 0.9181], ["O", 0.7081, 0.9623, 0.53], ["O", 0.7193, 0.1083, 0.7602], ["Al", 0.6811, 0.4248, 0.8869], ["O", 0.3704, 0.9683, 0.7311], ["Al", 0.0645, 0.2502, 0.6936], ["Al", 0.1914, 0.2256, 0.5159], ["O", 0.3161, 0.3737, 0.9859], ["O", 0.1213, 0.3073, 0.8232], ["Al", 0.3503, 0.1285, 0.59], ["Al", 0.2536, 0.6172, 0.8069], ["O", 0.6145, 0.272, 0.8891], ["Al", 0.183, 0.0339, 0.656], ["Al", 0.1383, 0.6112, 0.9132], ["O", 0.5946, 0.7673, 0.5192], ["Al", 0.9527, 0.9977, 0.7042], ["O", 0.0323, 0.7289, 0.7404], ["O", 0.9497, 0.1253, 0.8091], ["O", 0.0024, 0.5488, 0.5886], ["Al", 0.8322, 0.5768, 0.5927], ["Al", 0.8101, 0.5225, 0.4973], ["O", 0.1286, 0.1622, 0.4664], ["O", 0.1193, 0.4408, 0.9203], ["O", 0.9841, 0.0287, 0.9182], ["O", 0.269, 0.2155, 0.8996], ["O", 0.4033, 0.3933, 0.5676], ["O", 0.6106, 0.9224, 0.7009], ["Al", 0.12, 0.7523, 0.6898], ["Al", 0.3587, 0.3604, 0.6203], ["O", 0.38, 0.8474, 0.9765], ["O", 0.674, 0.5811, 0.4669], ["O", 0.8525, 0.7045, 0.4971], ["Al", 0.7609, 0.5093, 0.6964], ["O", 0.2706, 0.7187, 0.7112], ["O", 0.1527, 0.5344, 0.7748], ["Al", 0.1734, 0.3748, 0.7731], ["O", 0.0469, 0.1109, 0.6352], ["Al", 0.9666, 0.8659, 0.9191], ["Al", 0.0791, 0.0279, 0.8108], ["Al", 0.4379, 0.7386, 0.5134], ["O", 0.3775, 0.8364, 0.4723], ["O", 0.4798, 0.1866, 0.9449], ["O", 0.338, 0.4889, 0.6526], ["Al", 0.5471, 0.0171, 0.747], ["Al", 0.8827, 0.0859, 0.6161], ["Al", 0.568, 0.754, 0.6962], ["O", 0.1216, 0.2165, 0.9592], ["O", 0.0905, 0.7739, 0.5455], ["O", 0.838, 0.8001, 0.8879], ["O", 0.0986, 0.3262, 0.5482], ["Al", 0.437, 0.2729, 0.8918], ["O", 0.2612, 0.1132, 0.5435], ["O", 0.369, 0.7715, 0.5658], ["O", 0.9828, 0.506, 0.4942], ["Al", 0.4262, 0.8593, 0.6134], ["O", 0.5278, 0.9429, 0.7989], ["Al", 0.4433, 0.5645, 0.9159], ["Al", 0.072, 0.4874, 0.5417], ["Al", 0.2837, 0.8278, 0.929], ["Al", 0.812, 0.2935, 0.5405], ["O", 0.1265, 0.6271, 0.9781], ["Al", 0.8013, 0.2498, 0.7421], ["O", 0.0535, 0.8709, 0.8236], ["O", 0.595, 0.8871, 0.6111], ["O", 0.4488, 0.7485, 0.656], ["O", 0.5863, 0.7846, 0.8525], ["O", 0.2239, 0.9815, 0.9474], ["O", 0.9333, 0.9469, 0.7585], ["Al", 0.0054, 0.4981, 0.6428], ["O", 0.8549, 0.3463, 0.7906], ["O", 0.9129, 0.8505, 0.9734], ["Al", 0.8647, 0.1214, 0.899], ["O", 0.8442, 0.5172, 0.6464], ["O", 0.214, 0.0909, 0.788], ["O", 0.1706, 0.6443, 0.8547], ["O", 0.7943, 0.4988, 0.8533], ["O", 0.31, 0.3002, 0.7639], ["Al", 0.2348, 0.3395, 0.9356], ["O", 0.7878, 0.3628, 0.4848], ["O", 0.1439, 0.0715, 0.8618], ["O", 0.7974, 0.4677, 0.5527], ["O", 0.5585, 0.526, 0.8754], ["O", 0.5005, 0.0809, 0.5677], ["O", 0.3287, 0.8742, 0.8742], ["O", 0.1994, 0.1479, 0.6987], ["O", 0.4747, 0.1605, 0.7483], ["O", 0.1157, 0.7992, 0.9095], ["O", 0.9068, 0.6588, 0.8129], ["Al", 0.6819, 0.8296, 0.5644], ["Al", 0.4609, 0.2802, 0.7864], ["O", 0.2826, 0.3429, 0.488], ["Al", 0.0312, 0.5568, 0.7358], ["O", 0.3197, 0.989, 0.6251], ["O", 0.6635, 0.2357, 0.5542], ["O", 0.2396, 0.2413, 0.6138], ["O", 0.072, 0.5917, 0.681], ["Al", 0.3409, 0.4637, 0.5244], ["Al", 0.3092, 0.124, 0.7418], ["Al", 0.8663, 0.0084, 0.5244], ["O", 0.7681, 0.4582, 0.9334], ["O", 0.6665, 0.6361, 0.6926], ["O", 0.5781, 0.3762, 0.8001], ["O", 0.733, 0.3557, 0.709], ["Al", 0.9521, 0.7946, 0.7839], ["O", 0.9232, 0.3722, 0.9781], ["O", 0.391, 0.5494, 0.8086], ["Al", 0.0052, 0.773, 0.4996], ["Al", 0.9467, 0.4256, 0.923], ["Al", 0.3496, 0.8162, 0.7485], ["O", 0.1098, 0.6944, 0.461], ["O", 0.7892, 0.0382, 0.8567], ["O", 0.902, 0.9782, 0.5765]]}, "structure_after_r2scan": {"lattice_angstrom": [[10.9, 0.0, 0.0], [0.0, 10.9, 0.0], [0.0, 0.0, 30.86]], "sites_fractional": [["Ga", 0.0247, 0.0323, 0.442], ["Ga", 0.2374, 0.2617, 0.434], ["Ga", 0.0226, 0.5523, 0.4372], ["Ga", 0.2504, 0.7669, 0.4359], ["Ga", 0.4848, 0.993, 0.4412], ["Ga", 0.7418, 0.2282, 0.4508], ["Ga", 0.5183, 0.5239, 0.4445], ["Ga", 0.6986, 0.7482, 0.4686], ["P", 0.12, 0.395, 0.3953], ["P", 0.3692, 0.1271, 0.3974], ["P", 0.1259, 0.8924, 0.3947], ["P", 0.3762, 0.6269, 0.3972], ["P", 0.6187, 0.3664, 0.4024], ["P", 0.874, 0.1302, 0.3997], ["P", 0.6269, 0.8674, 0.4059], ["P", 0.865, 0.6398, 0.3973], ["Ga", 0.9971, 0.2544, 0.3537], ["Ga", 0.2522, 0.0052, 0.3509], ["Ga", 0.9977, 0.7505, 0.3539], ["Ga", 0.2549, 0.5042, 0.3514], ["Ga", 0.5013, 0.2521, 0.3543], ["Ga", 0.7525, 0.9977, 0.3565], ["Ga", 0.5038, 0.7511, 0.3546], ["Ga", 0.751, 0.4983, 0.3566], ["P", 0.125, 0.125, 0.3091], ["P", 0.375, 0.375, 0.3091], ["P", 0.125, 0.625, 0.3091], ["P", 0.375, 0.875, 0.3091], ["P", 0.625, 0.125, 0.3091], ["P", 0.875, 0.375, 0.3091], ["P", 0.625, 0.625, 0.3091], ["P", 0.875, 0.875, 0.3091], ["Ga", 0.0, 0.0, 0.2649], ["Ga", 0.25, 0.25, 0.2649], ["Ga", 0.0, 0.5, 0.2649], ["Ga", 0.25, 0.75, 0.2649], ["Ga", 0.5, 0.0, 0.2649], ["Ga", 0.75, 0.25, 0.2649], ["Ga", 0.5, 0.5, 0.2649], ["Ga", 0.75, 0.75, 0.2649], ["P", 0.125, 0.375, 0.2208], ["P", 0.375, 0.125, 0.2208], ["P", 0.125, 0.875, 0.2208], ["P", 0.375, 0.625, 0.2208], ["P", 0.625, 0.375, 0.2208], ["P", 0.875, 0.125, 0.2208], ["P", 0.625, 0.875, 0.2208], ["P", 0.875, 0.625, 0.2208], ["Ga", 0.0, 0.25, 0.1766], ["Ga", 0.25, 0.0, 0.1766], ["Ga", 0.0, 0.75, 0.1766], ["Ga", 0.25, 0.5, 0.1766], ["Ga", 0.5, 0.25, 0.1766], ["Ga", 0.75, 0.0, 0.1766], ["Ga", 0.5, 0.75, 0.1766], ["Ga", 0.75, 0.5, 0.1766], ["P", 0.125, 0.125, 0.1325], ["P", 0.375, 0.375, 0.1325], ["P", 0.125, 0.625, 0.1325], ["P", 0.375, 0.875, 0.1325], ["P", 0.625, 0.125, 0.1325], ["P", 0.875, 0.375, 0.1325], ["P", 0.625, 0.625, 0.1325], ["P", 0.875, 0.875, 0.1325], ["Ga", 0.0031, 0.9981, 0.0887], ["Ga", 0.2509, 0.2479, 0.09], ["Ga", 0.9908, 0.5044, 0.0903], ["Ga", 0.2518, 0.7488, 0.0906], ["Ga", 0.5079, 0.9961, 0.0854], ["Ga", 0.748, 0.2463, 0.0851], ["Ga", 0.5041, 0.496, 0.0872], ["Ga", 0.7477, 0.7498, 0.0853], ["P", 0.122, 0.3802, 0.0523], ["P", 0.3716, 0.1209, 0.0439], ["P", 0.1277, 0.8692, 0.0461], ["P", 0.3761, 0.6261, 0.0476], ["P", 0.617, 0.3665, 0.0364], ["P", 0.8856, 0.1206, 0.0409], ["P", 0.6317, 0.8721, 0.0344], ["P", 0.863, 0.6121, 0.0412], ["Ga", 0.0161, 0.2589, 0.0044], ["Ga", 0.2756, 0.9697, 0.003], ["Ga", 0.0073, 0.7322, 0.0059], ["Ga", 0.2283, 0.5185, 0.0093], ["Ga", 0.4485, 0.2709, 0.9969], ["Ga", 0.7934, 0.9793, 0.993], ["Ga", 0.4908, 0.7342, 0.9961], ["Ga", 0.7705, 0.4588, 0.9925], ["O", 0.3688, 0.4156, 0.9095], ["Al", 0.5314, 0.5211, 0.815], ["O", 0.6511, 0.6154, 0.7928], ["Al", 0.8611, 0.645, 0.8675], ["Al", 0.2322, 0.1927, 0.839], ["O", 0.7456, 0.8682, 0.8032], ["O", 0.2087, 0.5585, 0.5443], ["Al", 0.9519, 0.2802, 0.8264], ["Al", 0.199, 0.7101, 0.5721], ["O", 0.8364, 0.9665, 0.6622], ["O", 0.492, 0.7559, 0.7488], ["Al", 0.6053, 0.0964, 0.5259], ["Al", 0.1392, 0.0975, 0.9192], ["O", 0.0571, 0.3716, 0.7298], ["Al", 0.3108, 0.6409, 0.6611], ["O", 0.0819, 0.9168, 0.6839], ["O", 0.8206, 0.1513, 0.5022], ["O", 0.3944, 0.2278, 0.8356], ["O", 0.4187, 0.5768, 0.4951], ["O", 0.8577, 0.5449, 0.7391], ["O", 0.1978, 0.7216, 0.6294], ["O", 0.45, 0.2316, 0.6288], ["Al", 0.0627, 0.2484, 0.5999], ["Al", 0.1798, 0.8054, 0.8483], ["Al", 0.7071, 0.8927, 0.8624], ["O", 0.2624, 0.7755, 0.7969], ["O", 0.9263, 0.1638, 0.7123], ["Al", 0.6035, 0.7754, 0.7943], ["Al", 0.6768, 0.9669, 0.6522], ["Al", 0.5792, 0.1891, 0.6011], ["O", 0.5759, 0.1136, 0.4706], ["Al", 0.4675, 0.9083, 0.8534], ["O", 0.2999, 0.6591, 0.9212], ["O", 0.9113, 0.2779, 0.8848], ["O", 0.7603, 0.7172, 0.5855], ["Al", 0.7973, 0.5253, 0.7929], ["O", 0.8963, 0.2312, 0.5841], ["O", 0.5674, 0.9927, 0.8883], ["O", 0.9536, 0.9305, 0.4845], ["Al", 0.8082, 0.0282, 0.795], ["O", 0.0381, 0.3457, 0.6458], ["O", 0.698, 0.1117, 0.6278], ["O", 0.9579, 0.5895, 0.9077], ["O", 0.7482, 0.0928, 0.9425], ["O", 0.5308, 0.6204, 0.9563], ["Al", 0.6055, 0.1281, 0.9169], ["O", 0.6971, 0.9603, 0.5297], ["O", 0.7162, 0.1173, 0.7614], ["Al", 0.6739, 0.4272, 0.8861], ["O", 0.3542, 0.9649, 0.7303], ["Al", 0.054, 0.2502, 0.6924], ["Al", 0.1825, 0.2242, 0.5155], ["O", 0.3102, 0.3726, 0.9858], ["O", 0.1154, 0.3091, 0.8219], ["Al", 0.3392, 0.1271, 0.5893], ["Al", 0.2423, 0.6138, 0.8068], ["O", 0.6074, 0.2743, 0.8873], ["Al", 0.1706, 0.0316, 0.6551], ["Al", 0.1302, 0.6108, 0.9128], ["O", 0.5869, 0.7647, 0.5183], ["Al", 0.9398, 0.9977, 0.7039], ["O", 0.0232, 0.7286, 0.7396], ["O", 0.944, 0.1264, 0.8084], ["O", 0.9915, 0.5483, 0.5876], ["Al", 0.8213, 0.5765, 0.592], ["Al", 0.8032, 0.5219, 0.4966], ["O", 0.1226, 0.1607, 0.4654], ["O", 0.1133, 0.441, 0.9202], ["O", 0.9781, 0.0295, 0.9185], ["O", 0.2646, 0.2156, 0.8993], ["O", 0.3949, 0.3935, 0.5672], ["O", 0.5964, 0.9213, 0.6999], ["Al", 0.1075, 0.7519, 0.6888], ["Al", 0.3487, 0.3591, 0.6197], ["O", 0.3737, 0.8463, 0.9757], ["O", 0.6675, 0.5797, 0.466], ["O", 0.8455, 0.7039, 0.4961], ["Al", 0.7503, 0.5092, 0.6956], ["O", 0.2584, 0.7169, 0.71], ["O", 0.1409, 0.534, 0.7742], ["Al", 0.1652, 0.3753, 0.7712], ["O", 0.037, 0.1088, 0.6332], ["Al", 0.9593, 0.8672, 0.9189], ["Al", 0.0731, 0.0303, 0.8114], ["Al", 0.4306, 0.7382, 0.5128], ["O", 0.3767, 0.8403, 0.4705], ["O", 0.4753, 0.1896, 0.9439], ["O", 0.3262, 0.488, 0.6515], ["Al", 0.5187, 0.0058, 0.7453], ["Al", 0.8725, 0.0842, 0.6149], ["Al", 0.5557, 0.7517, 0.6954], ["O", 0.1163, 0.2173, 0.9586], ["O", 0.0844, 0.7763, 0.5437], ["O", 0.8316, 0.8024, 0.8875], ["O", 0.089, 0.3254, 0.5473], ["Al", 0.4306, 0.276, 0.8905], ["O", 0.2484, 0.1092, 0.5432], ["O", 0.3595, 0.7718, 0.5645], ["O", 0.976, 0.5065, 0.4936], ["Al", 0.4147, 0.8582, 0.6128], ["O", 0.5107, 0.9386, 0.7985], ["Al", 0.4354, 0.5651, 0.9147], ["Al", 0.0626, 0.4863, 0.5413], ["Al", 0.2754, 0.8274, 0.9287], ["Al", 0.8011, 0.2934, 0.5398], ["O", 0.1211, 0.6282, 0.9773], ["Al", 0.7936, 0.2524, 0.7421], ["O", 0.0473, 0.873, 0.8226], ["O", 0.5831, 0.8866, 0.6105], ["O", 0.437, 0.7467, 0.6549], ["O", 0.5772, 0.7856, 0.8532], ["O", 0.2171, 0.9809, 0.947], ["O", 0.9192, 0.945, 0.7576], ["Al", 0.9939, 0.4968, 0.6419], ["O", 0.8497, 0.351, 0.79], ["O", 0.9064, 0.8511, 0.9732], ["Al", 0.8598, 0.1224, 0.8987], ["O", 0.8332, 0.5167, 0.6454], ["O", 0.207, 0.0929, 0.7882], ["O", 0.1598, 0.6426, 0.8543], ["O", 0.785, 0.5023, 0.8525], ["O", 0.3009, 0.3009, 0.7598], ["Al", 0.2291, 0.3393, 0.9354], ["O", 0.7843, 0.3622, 0.4838], ["O", 0.1359, 0.0749, 0.862], ["O", 0.7865, 0.4677, 0.5518], ["O", 0.5485, 0.5239, 0.8737], ["O", 0.4893, 0.0816, 0.5666], ["O", 0.3192, 0.8732, 0.8737], ["O", 0.1875, 0.1462, 0.6975], ["O", 0.4628, 0.1554, 0.7476], ["O", 0.1072, 0.7989, 0.909], ["O", 0.8972, 0.6627, 0.8123], ["Al", 0.6706, 0.8286, 0.564], ["Al", 0.4518, 0.2814, 0.7835], ["O", 0.2754, 0.3408, 0.4879], ["Al", 0.0203, 0.5571, 0.735], ["O", 0.3085, 0.9876, 0.6246], ["O", 0.6522, 0.2367, 0.5531], ["O", 0.2296, 0.2411, 0.6125], ["O", 0.0601, 0.5914, 0.6799], ["Al", 0.3321, 0.4635, 0.5241], ["Al", 0.2964, 0.1265, 0.7408], ["Al", 0.8549, 0.0061, 0.5232], ["O", 0.7609, 0.4555, 0.9327], ["O", 0.6533, 0.6336, 0.6914], ["O", 0.5698, 0.3781, 0.7955], ["O", 0.727, 0.3555, 0.7075], ["Al", 0.946, 0.7962, 0.7829], ["O", 0.9189, 0.3747, 0.9777], ["O", 0.3793, 0.5449, 0.8075], ["Al", 0.9976, 0.7733, 0.4984], ["Al", 0.9405, 0.4251, 0.9222], ["Al", 0.3358, 0.8119, 0.7478], ["O", 0.1041, 0.6951, 0.4597], ["O", 0.7841, 0.0397, 0.8568], ["O", 0.8935, 0.9773, 0.575]]}, "definitions": "The barrier for holes is the channel's valence edge less the insulator's, and that for electrons is the insulator's conduction edge less the channel's. By our own rule, the glass's valence edge passes over one filled level for every 20 anions, which in oxides usually puts it 0.2 to 0.7 eV under the highest, and with nitrogen can put it further. Its conduction edge passes over up to as many empty levels that are spread over fewer than ten atoms.", "run_times": ["r²SCAN and HSE06 on the channel's crystal in our DFT code (8 atoms): 15 s on 16 vCPUs (AMD EPYC).", "melt, quench and vibrations of the glass with PET-MAD, 6 runs (125 atoms): 1,840 to 2,189 s each on 4 vCPUs (Intel Xeon).", "r²SCAN relaxation of the glass in our DFT code, 6 runs (125 atoms): 111 to 282 s each on 16 vCPUs (AMD EPYC, Intel Xeon).", "levels of the glass in our DFT code, once with HSE06 and twice with dielectric-dependent PBE0, 6 runs (125 atoms): 141 to 354 s each on 16 vCPUs (AMD EPYC, Intel Xeon).", "melt and quench of the insulator on the channel with PET-MAD, 10 runs (245 atoms): 577 to 1,323 s each on 16 vCPUs (AMD EPYC, Intel Xeon).", "r²SCAN relaxation of the stack in our DFT code, 10 runs (245 atoms): 90 to 177 s each on 16 vCPUs (AMD EPYC)."]}